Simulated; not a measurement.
{"formula": "ZnSnP2", "space_group": "I-42d", "property": "relaxed structure and ground state", "method": {"name": "r²SCAN+D3", "program": "dft", "in_general": "The crystal is relaxed with density functional theory in a plane-wave PAW code, using r²SCAN+D3, with spin. That is r²SCAN, a meta-GGA functional, with the D3(BJ) correction for dispersion forces. DFT starts from a learned potential's guess (PET-MAD or PET-OMat) where that lies near the starting structure, and from the starting structure too where the guess goes far. A few collinear magnetic orders are tried wherever a moment survives, and the relaxation keeps the starting symmetry unless such an order lowers it. All this is at 0 K, for perfectly ordered crystals, without zero-point energy, spin–orbit coupling or a Hubbard U. D3 adds an attraction between pairs of atoms, whose strength goes by their elements and their numbers of neighbours. It is used with Becke–Johnson damping and without its three-body term. D4 has one, but its pair terms differ too, since they depend on charges and have other fitted numbers. In the binding between layers, chains or molecules, that difference outweighed the triples in about half of 38 crystals that we compared. For some elements the pairs' strength can change abruptly with the number of neighbours, which put steps of up to 75 meV per atom in the energies of their measured crystals as we scaled the cells. Such steps turned up with Cr, Mn, Fe, Co, Ni, Ge, Mo, Tc, Ru, Pd, In, Sn, W, Re, Tl and Pb, though seldom with some of them."}, "notes": ["The dispersion term of r²SCAN+D3 can change abruptly with an atom's number of neighbours. As we scaled measured crystals' cells, this put steps of up to 6 meV per atom in the energies of some with Sn. We didn't check this crystal or its elements' references for such a step. One could make its cell and energy wrong."], "structure": {"cell": {"a": 5.623, "c": 11.263}, "sites": [["Zn", "4a", 0, 0, 0], ["Sn", "4b", 0, 0, 0.5], ["P", "8d", 0.2278, 0.25, 0.125]], "relaxed_in": "r²SCAN+D3", "starting_structure": "a calculated one from the Materials Project", "before_relaxation": {"space_group": "I-42d", "cell": {"a": 5.648, "c": 11.324}, "sites": [["Zn", "4a", 0, 0, 0], ["Sn", "4b", 0, 0, 0.5], ["P", "8d", 0.2286, 0.25, 0.125]]}}, "values": {"volume_Å3_per_atom": 22.26, "density_g_per_cm3": 4.59, "formation_energy_eV_per_atom": -0.267, "band_gap_eV": 1.33, "least_direct_gap_eV": 1.33, "magnetic_order": "none"}, "notes_on_the_results": {"notes": ["Relaxed ZnSnP₂: space group I-42d, 8 atoms in the primitive cell, 22.26 Å³ per atom, 4.59 g/cm³", "Neighbours: Zn has 4 P at 2.37 Å [ZnP₄ tetrahedron]. Sn has 4 P at 2.51 Å [SnP₄ tetrahedron]. P has 2 Zn at 2.37 Å and 2 Sn at 2.51 Å. The shortest Zn–Sn distance is 3.98 Å, Zn–Zn 3.98 Å and Sn–Sn 3.98 Å.", "Formation energy: −0.267 eV per atom, from hcp Zn (space group P6_3/mmc), grey Sn (space group Fd-3m) and black P (space group Cmce; measured enthalpies start from red P or else from white P, which lies higher).", "Magnetism: no moments survive from a start with parallel spins.", "Band gap (r²SCAN+D3): 1.33 eV, direct, at Γ."]}, "run_times": {"this_calculation": ["r²SCAN+D3 single point, 2 runs (8 atoms): 6 s (200 k-points) and 27 s (75 k-points, spin-polarised) on 4 vCPUs.", "r²SCAN+D3 relaxation (8 atoms, 75 k-points, 4 steps): 26 s on 4 vCPUs (Intel Xeon).", "r²SCAN+D3 single point with band energies, 2 runs (8 atoms, 75 k-points): 10 s (bands at 38 k-points) and 13 s (bands at 16 k-points) on 4 vCPUs.", "s-dftd3, D3 dispersion energies at several volumes (8 atoms): 1 s on 4 vCPUs (AMD EPYC).", "Together these used 5.5 vCPU-minutes."]}}